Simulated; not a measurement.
{"formula": "Zr3CoNiAuAl3", "space_group": "P-6", "property": "Bader charges", "method": {"name": "r²SCAN, with Bader's analysis of the density", "program": "our DFT code", "known_error": "In our tests on over 100 crystals, our DFT code's and VASP's mean charges of an element differed by 0.01 e in the median, and by about 0.3 e at most, in perchlorates, where our DFT code's match a calculation with all the electrons."}, "notes": ["A Bader charge is not an oxidation state: in a salt it's usually smaller, and in an alloy it also counts how the atoms share the space.", "Our own script averages the atoms' charges, and gives any maximum of the density on a bond between two like atoms of a non-metal or metalloid to those atoms.", "Electrons between the atoms, as in an electride, count as an atom's unless the density has a maximum there.", "The values leave out spin–orbit coupling."], "caution": "The crystal's structure or ground state is in some doubt; see the notes after the results.", "values": {"mean_charges_e": {"Zr": 1.52, "Co": -2.03, "Ni": -3.02, "Au": -2.55, "Al": 1.02}, "mean_basin_volumes_Å3": {"Zr": 14.3, "Co": 20.4, "Ni": 24.7, "Au": 28.8, "Al": 11.0}}, "structure": {"cell": {"a": 7.06, "c": 3.475}, "sites": [["Zr", "3j", 0.3059, 0.0554, 0], ["Co", "1b", 0, 0, 0.5], ["Ni", "1c", "1/3", "2/3", 0], ["Au", "1f", "2/3", "1/3", 0.5], ["Al", "3k", 0.0866, 0.6629, 0.5]], "relaxed_in": "r²SCAN", "starting_structure": "a calculated one from the Open Quantum Materials Database"}, "ground_state": {"method": "r²SCAN", "program": "our DFT code", "energy_above_hull_meV_per_atom": 0, "magnetic_order": "antiferromagnetic", "kind_of_order_is_decided_in_this_method": false}, "notes_on_the_results": {"notes": ["The remaining notes are on the crystal's structure and ground state.", "The magnetic order is undecided, since the lowest states are too close to rank with confidence. DFT often gives a metal weak moments that the real one lacks, so this one's may not be real."]}, "run_times": {"this_property": ["Our DFT code, r²SCAN single point with Bader charges (18 atoms, 512 k-points, spin-polarised): 3.2 min on 16 vCPUs (AMD EPYC)."]}}